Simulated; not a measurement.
{"formula": "CeCmCl5", "space_group": "P2_1/m", "property": "altermagnetism and spin splitting", "method": {"name": "r²SCAN+U (U = 1 eV on Ce)", "program": "dft", "known_error": "Its classing of a given order agreed with a second analysis for all 137 antiferromagnets in our tests, so it is as sure as the calculated order and structure."}, "notes": ["These values belong to the calculated collinear order, which may well not be the real one, and another order would have others.", "The values leave out spin–orbit coupling.", "The remaining notes are on the crystal's structure and ground state.", "Nearly all the compounds of Cm from which the hull is built are copies of like elements' compounds, so a missing competing phase is likelier than usual.", "In our tests on UO₂, CeO₂ and CeF₃, the gap in r²SCAN+U was about 1 to 3 eV too narrow (against the measured gaps in Chen and Kaltsoyannis, J. Phys. Chem. C 126, 11426, 2022; Lukens et al., Chemical Science, 2023; and Itoh et al., Journal of Luminescence, 2009).", "r²SCAN+U can choose the wrong magnetic order, or give one to a crystal that really has none."], "structure": {"cell": {"a": 7.335, "b": 4.085, "c": 12.664, "beta": 91.47}, "sites": [["Ce", "2e", 0.0623, 0.25, 0.3349], ["Cm", "2e", 0.5741, 0.25, 0.8423], ["Cl", "2e", 0.1525, 0.25, 0.5675], ["Cl", "2e", 0.3182, 0.25, 0.0134], ["Cl", "2e", 0.6554, 0.25, 0.6281], ["Cl", "2e", 0.6668, 0.25, 0.2242], ["Cl", "2e", 0.9526, 0.25, 0.829]], "relaxed_in": "r²SCAN+U (U = 1 eV on Ce)", "starting_structure": "a guess, made by putting other elements into another crystal's structure, with its cell estimated from like compounds, by learned potentials and a fit to DFT's volumes"}, "values": {"is_altermagnet": false, "largest_spin_moment_within_a_sphere_μB": 6.85}, "ground_state": {"method": "r²SCAN+U", "program": "dft", "energy_above_hull_meV_per_atom": 10, "magnetic_order": "antiferromagnetic"}, "notes_on_the_results": {"notes": ["In the calculated order, Cm spins are parallel out to 4.08 Å, and opposed in all of the Cm–Cm pairs at 4.64 Å. In the calculated order, Ce spins are parallel out to 4.08 Å, and opposed in all of the Ce–Ce pairs at 4.76 Å. The real crystal's pattern can be another.", "It isn't an altermagnet, since an inversion takes one spin's atoms to the other's, which makes the two spins' bands the same at every k-point. None of the orders that were searched is one."]}}